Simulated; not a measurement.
{"formula": "La3Pt8Ag", "space_group": "R3m", "property": "electric field gradients and quadrupole couplings", "method": {"name": "r²SCAN", "program": "dft", "known_error": "These runs use's own PAW data, which differ from the ground state's."}, "notes": ["The gradients are for atoms at rest. Vzz is the tensor's principal value of largest size. A coupling is the size of eQVzz/h, for the isotope's tabulated quadrupole moment Q (Stone, IAEA, INDC(NDS)-0833, 2021). A site's number counts its element's sites in the structure's order.", "Spin–orbit coupling is left out, which can move the gradients at and beside Pt. In our tests it moved some heavy elements' by next to nothing, and Bi's in Bi₂Se₃ by over half.", "At La1, La2, La3 and Ag, a coarser mesh of k-points may change the gradient by up to a quarter, or by 0.04 × 10²¹ V/m² where it is small."], "structure": {"cell": {"a": 5.466, "c": 26.9}, "sites": [["La", "3a", 0, 0, 0], ["La", "3a", 0, 0, 0.1296], ["La", "3a", 0, 0, 0.5167], ["Pt", "3a", 0, 0, 0.3187], ["Pt", "3a", 0, 0, 0.8192], ["Pt", "9b", 0.1671, 0.8329, 0.4023], ["Pt", "9b", 0.1679, 0.8321, 0.9026], ["Ag", "3a", 0, 0, 0.6371]], "relaxed_in": "r²SCAN", "starting_structure": "a calculated one from the Alexandria database"}, "values": {"sites": {"La1": {"Vzz_1e21_V_per_m2": 8.34, "asymmetry": 0.0, "isotope": "139La", "quadrupole_coupling_size_MHz": 41.5, "highest_NQR_line_MHz": 8.9}, "La2": {"Vzz_1e21_V_per_m2": 1.87, "asymmetry": 0.0, "isotope": "139La", "quadrupole_coupling_size_MHz": 9.31, "highest_NQR_line_MHz": 2.0}, "La3": {"Vzz_1e21_V_per_m2": -1.14, "asymmetry": 0.0, "isotope": "139La", "quadrupole_coupling_size_MHz": 5.69, "highest_NQR_line_MHz": 1.22}, "Pt1": {"Vzz_1e21_V_per_m2": -18.8, "asymmetry": 0.0, "Vzz_axis": "along c"}, "Pt2": {"Vzz_1e21_V_per_m2": -31.9, "asymmetry": 0.0, "Vzz_axis": "along c"}, "Pt3": {"Vzz_1e21_V_per_m2": -25.7, "asymmetry": 0.63, "Vzz_axis": "at 35° to its shortest bond (to Pt)"}, "Pt4": {"Vzz_1e21_V_per_m2": -27.8, "asymmetry": 0.31, "Vzz_axis": "at 34° to its shortest bond (to Pt)"}, "Ag": {"Vzz_1e21_V_per_m2": -1.47, "asymmetry": 0.0}}}, "ground_state": {"method": "r²SCAN", "program": "dft", "energy_above_hull_meV_per_atom": 0, "magnetic_order": "none"}, "notes_on_the_results": {"notes": ["By Löwdin's projections in the DFT code, Pt2's d orbitals hold 8.98 electrons, and dxy + dx²−y² − (dxz + dyz)/2 − dz² is +0.10, with z along the axis of Vzz; Pt3's d orbitals hold 8.99 electrons, and dxy + dx²−y² − (dxz + dyz)/2 − dz² is +0.13, with z along the axis of Vzz; Pt4's d orbitals hold 8.96 electrons, and dxy + dx²−y² − (dxz + dyz)/2 − dz² is +0.11, with z along the axis of Vzz. These counts move charge from anions to cations, so they compare only between sites with like neighbours, and to about 0.03 electron. A positive imbalance makes Vzz more positive, but uneven p orbitals, which aren't counted, often outweigh it.", "The gradient at Pt1, Pt2, Pt3 and Pt4 is what is left of large parts that cancel.", "We haven't compared a gradient at Pt1, Pt2, Pt3 and Pt4 with measurement, so the known error doesn't cover it."]}, "run_times": {"this_property": ["r²SCAN single point with electric field gradients (12 atoms, 864 k-points): 4.0 min on 4 vCPUs (Intel Xeon).", "r²SCAN single point with electric field gradients on a coarser k-mesh as a check (12 atoms, 500 k-points): 65 s on 4 vCPUs (Intel Xeon).", "r²SCAN single point (12 atoms, 500 k-points): 54 s on 4 vCPUs (AMD EPYC).", "Together these used 24 vCPU-minutes."]}}